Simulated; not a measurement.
{"formula": "Ba2InTiSe5", "space_group": "Cmc2_1", "property": "band gap", "method": {"name": "HSE06, without phonons or spin–orbit coupling", "program": "dft", "known_error": "In our tests on 44 magnetic insulators of 3d metals, HSE06 missed the measured gap, mostly an edge of absorption, by 0.7 eV on average, and was usually too wide."}, "notes": ["HSE06 can hold up moments and open a false gap in a compound that is really a metal, as many with one d electron or a mixed valence are.", "HSE06 with spin–orbit coupling isn't set up here for magnets.", "Spin–orbit coupling, which is left out, may change this gap.", "The remaining notes are on the crystal's structure and ground state.", "r²SCAN+rVV10 can choose the wrong magnetic order, or give one to a crystal that really has none."], "caution": "The crystal's structure or ground state is in some doubt; see the notes after the results.", "values": {"band_gap_eV": 2.0, "gap_type": "direct", "valence_top_at": "Γ", "conduction_bottom_at": "Γ", "least_direct_gap_eV": 2.0, "band_gap_with_spin_orbit_eV": null}, "structure": {"cell": {"a": 4.195, "b": 18.437, "c": 13.104}, "sites": [["Ba", "4a", 0, 0.1204, 0], ["Ba", "4a", 0, 0.1379, 0.3834], ["In", "4a", 0, 0.4454, 0.2468], ["Ti", "4a", 0, 0.2149, 0.67], ["Se", "4a", 0, 0.0556, 0.6317], ["Se", "4a", 0, 0.2913, 0.0462], ["Se", "4a", 0, 0.3085, 0.3093], ["Se", "4a", 0, 0.3485, 0.6873], ["Se", "4a", 0, 0.4945, 0.9192]], "relaxed_in": "r²SCAN+rVV10", "starting_structure": "a calculated one from the Alexandria database"}, "ground_state": {"method": "r²SCAN+rVV10", "program": "dft", "energy_above_hull_meV_per_atom": 31, "band_gap_eV": 0.77, "magnetic_order": "antiferromagnetic", "kind_of_order_is_decided_in_this_method": false}, "notes_on_the_results": {"notes": ["The remaining notes are on the crystal's structure and ground state.", "The magnetic order is undecided, since the lowest states are too close to rank with confidence."]}, "run_times": {"this_property": ["HSE06 single point with band energies (18 atoms, 20 k-points, bands at 7 k-points, spin-polarised): 2.8 min on 16 vCPUs (AMD EPYC)."]}}